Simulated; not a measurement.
{"formula": "Ba6PdAg2Au", "space_group": "P2_1/c", "property": "orbital make-up of the electronic states", "method": {"name": "r²SCAN, with Löwdin's projections of the states", "program": "our DFT code", "known_error": "In our tests on 61 crystals, our DFT code and VASP agreed within 0.05 eV on a centre and 1 point on a share nine times in ten, but another choice of orbitals often changes a share by 10 to 60% of itself, and typically moves a centre by 0.1 eV, or by 0.3 for an early metal's d and 0.7 for a metal's p."}, "notes": ["Our DFT code projects the states on free atoms' orbitals, made orthogonal by Löwdin's method, and our own script averages over energy, so counts and shares are approximate.", "A shell's centre is the mean energy of the middle 80% of its filled states, over all its element's atoms, and its marks are the means around their 10% and 90% points. Its count includes its share of the bonds, so a formally empty shell has one too.", "Energies are from the Fermi level, and states are counted down to −12 eV, or −17 for Ba 5p. A shell may have gaps between its marks, so its centre is a mean and needn't be a level. Weight in a distant band can pull a mark far out, and the centre too.", "Densities of states are of both spins, and are converged to about 5%, except beside narrow peaks and in dips. Those at the Fermi level are averaged over about 0.1 eV, so beside a steep edge they take in its tail.", "The rest of the states lies in shells that aren't named, such as most elements' outer s, or in no orbital, as between the atoms. Most metals' empty p shells aren't projected on, so their neighbours' counts and shares take in part of that weight.", "The empty d shell of Ba is projected on for the shares, and not for the counts.", "The d shell of Ba is wide enough to take in part of the neighbours' states, so its weight at the Fermi level can be too high.", "These states are calculated without spin–orbit coupling, which would split Au 5d and Ba 5p."], "values": {"filled_shells": {"Ba 5p": {"electrons_per_atom": 6.0, "centre_eV": -14.43, "lower_mark_eV": -14.6, "upper_mark_eV": -14.3}, "Pd 4d": {"electrons_per_atom": 9.7, "centre_eV": -3.01, "lower_mark_eV": -3.1, "upper_mark_eV": -2.9}, "Ag 4d": {"electrons_per_atom": 9.9, "centre_eV": -4.78, "lower_mark_eV": -4.9, "upper_mark_eV": -4.7}, "Au 5d": {"electrons_per_atom": 9.8, "centre_eV": -4.88, "lower_mark_eV": -4.9, "upper_mark_eV": -4.8}}, "states_at_the_fermi_level_per_eV_per_atom": 0.66, "mean_states_per_eV_per_atom_in_ranges_from_the_fermi_level": {"−1.5 to 0 eV": 0.47, "−0.3 to 0 eV": 0.69, "0 to 0.3 eV": 0.6, "0 to 1.5 eV": 1.28}, "shares_at_the_fermi_level_percent": {"Ba 5d": 66, "Pd 4d": 1, "the rest": 32}, "states_at_the_fermi_level_per_eV_per_atom_of_its_element": {"Ba 5d": 0.72, "Pd 4d": 0.057, "Ag 4d": 0.016, "Au 5d": 0.026}}, "structure": {"cell": {"a": 8.035, "b": 8.835, "c": 14.289, "beta": 123.45}, "sites": [["Ba", "4e", 0.1007, 0.0424, 0.2456], ["Ba", "4e", 0.2393, 0.6861, 0.0694], ["Ba", "4e", 0.387, 0.1764, 0.0678], ["Pd", "2a", 0, 0, 0], ["Ag", "4e", 0.3035, 0.1095, 0.7538], ["Au", "2d", 0.5, 0, 0.5]], "relaxed_in": "r²SCAN", "starting_structure": "a calculated one from the Alexandria database"}, "ground_state": {"method": "r²SCAN", "program": "our DFT code", "energy_above_hull_meV_per_atom": 28, "magnetic_order": "none"}, "notes_on_the_results": {"notes": ["Within 1.5 eV of the Fermi level the density of states, per eV and atom and averaged over about 0.1 eV, is highest (1.84) at +1.05 eV. Unaveraged, it is under 0.002, as in a gap or a very light band, from about −1.62 to −1.12 eV."]}, "run_times": {"this_property": ["Our DFT code, r²SCAN single point with density of states, 2 runs (20 atoms, 60 k-points, 384-point k-mesh for the density of states): 4.2 to 5.1 min each on 16 vCPUs (Intel Xeon).", "Of these, the runs added for the analysis of the shells (methods run: r²SCAN) used 82 vCPU-minutes.", "Of these, the runs added for the analysis of the Fermi level (methods run: r²SCAN) used 68 vCPU-minutes.", "A calculation may also rest on runs that weren't added for it."]}}